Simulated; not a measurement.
{"formula": "CaPt2B", "space_group": "P6_222", "property": "Bader charges", "method": {"name": "r²SCAN, with Bader's analysis of the density", "program": "our DFT code", "known_error": "In our tests on over 100 crystals, our DFT code's and VASP's mean charges of an element differed by 0.01 e in the median, and by about 0.3 e at most, in perchlorates, where our DFT code's match a calculation with all the electrons."}, "notes": ["A Bader charge is not an oxidation state: in a salt it's usually smaller, and in an alloy it also counts how the atoms share the space.", "Our own script averages the atoms' charges, and gives any maximum of the density on a bond between two like atoms of a non-metal or metalloid to those atoms.", "Electrons between the atoms, as in an electride, count as an atom's unless the density has a maximum there.", "The values leave out spin–orbit coupling."], "values": {"mean_charges_e": {"Ca": 1.44, "Pt": -0.87, "B": 0.3}, "mean_basin_volumes_Å3": {"Ca": 12.3, "Pt": 22.5, "B": 7.8}}, "structure": {"cell": {"a": 5.491, "c": 7.472}, "sites": [["Ca", "3c", 0.5, 0, 0], ["Pt", "6i", 0.1462, 0.2924, 0], ["B", "3d", 0.5, 0, 0.5]], "relaxed_in": "r²SCAN", "starting_structure": "a calculated one, made by putting other elements into a structure from the Materials Project or the Crystallography Open Database and relaxing it with the learned potential PET-OMat"}, "ground_state": {"method": "r²SCAN", "program": "our DFT code", "energy_above_hull_meV_per_atom": 0, "magnetic_order": "none"}, "run_times": {"this_property": ["Our DFT code, r²SCAN single point with Bader charges (12 atoms, 567 k-points): 34 s on 4 vCPUs (AMD EPYC)."]}}